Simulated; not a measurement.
{"formula": "ScFe6P4", "space_group": "P-6m2", "property": "altermagnetism and spin splitting", "method": {"name": "r²SCAN", "program": "dft", "known_error": "Its classing of a given order agreed with a second analysis for all 137 antiferromagnets in our tests, so it is as sure as the calculated order and structure."}, "notes": ["The remaining notes are on the crystal's structure and ground state.", "r²SCAN puts the magnetic metals Cr, Fe and Co too low in energy beside many of their compounds, so one that has been made can seem unstable, most of all where that element is among its competing phases.", "r²SCAN can give a metal moments that are too large, or that the real one lacks, and can choose the wrong order."], "caution": "The crystal's structure or ground state is in some doubt; see the notes after the results.", "structure": {"cell": {"a": 6.566, "c": 3.525}, "sites": [["Sc", "1a", 0, 0, 0], ["Fe", "3j", 0.5419, 0.4581, 0], ["Fe", "3k", 0.2032, 0.7968, 0.5], ["P", "1c", "1/3", "2/3", 0], ["P", "3k", 0.82, 0.18, 0.5]], "relaxed_in": "r²SCAN", "starting_structure": "a calculated one, made by putting other elements into a structure from the Materials Project or the Crystallography Open Database and relaxing it with the learned potential PET-OMat"}, "values": {"is_altermagnet": false, "largest_spin_moment_within_a_sphere_μB": 2.24}, "ground_state": {"method": "r²SCAN", "program": "dft", "energy_above_hull_meV_per_atom": 27, "magnetic_order": "antiferromagnetic"}, "notes_on_the_results": {"notes": ["In the calculated order, spins are parallel out to 2.56 Å, and opposed in half of the Fe1–Fe2 pairs at 2.72 Å and in all of the Fe1–Fe1 pairs at 3.52 Å. An element's sites are numbered as they come in the structure. The real crystal's pattern can be another.", "It isn't an altermagnet, since a translation takes one spin's atoms to the other's, which makes the two spins' bands the same at every k-point. None of the orders that were searched is one.", "The remaining notes are on the crystal's structure and ground state.", "In its magnetic order, a distortion strains the crystal by up to 0.3% and shifts atoms by up to 0.02 Å, which is averaged out in the structure that is given."]}}